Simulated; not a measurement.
{"formula": "HoOF", "space_group": "R-3m", "property": "orbital make-up of the electronic states", "method": {"name": "r²SCAN, with Löwdin's projections of the states", "program": "our DFT code", "known_error": "In our tests on 61 crystals, our DFT code and VASP agreed within 0.05 eV on a centre and 1 point on a share nine times in ten, but another choice of orbitals often changes a share by 10 to 60% of itself, and typically moves a centre by 0.1 eV, or by 0.3 for an early metal's d and 0.7 for a metal's p."}, "notes": ["Our DFT code projects the states on free atoms' orbitals, made orthogonal by Löwdin's method, and our own script averages over energy, so counts and shares are approximate.", "A shell's centre is the mean energy of the middle 80% of its filled states, over all its element's atoms, and its marks are the means around their 10% and 90% points. Its count includes its share of the bonds, so a formally empty shell has one too.", "What a shell has below the lowest energy that is counted, as in the 2s bands of N, O and F, is left out, so its count can be short.", "Energies are from the valence-band top, and states are counted down to −12 eV. A shell may have gaps between its marks, so its centre is a mean and needn't be a level. Weight in a distant band can pull a mark far out, and the centre too.", "The shares of the highest filled and the lowest empty state are means over any states that are degenerate with them. Those within 0.3 eV can differ, since a flatter band nearby can outweigh that state.", "The rest of the states lies in shells that aren't named, such as most elements' outer s, or in no orbital, as between the atoms. Most metals' empty p shells aren't projected on, so their neighbours' counts and shares take in part of that weight.", "The d shell of Ho is wide enough to take in part of the neighbours' states, so its weight in the filled states can be too high.", "The remaining notes are on the crystal's structure and ground state.", "Ho is calculated as trivalent, with its 4f electrons held in the core, so their moment and levels are left out. Its PAW file is pslibrary's, regenerated with an added f projector that was set by agreement with VASP.", "The gap in r²SCAN is usually too narrow, but the 4f levels that are left out, above all Pr's and Tb's, can really lie inside a wide gap, and make the real one narrower still."], "caution": "The crystal's structure or ground state is in some doubt; see the notes after the results.", "values": {"filled_shells": {"Ho 5d": {"electrons_per_atom": 1.1, "centre_eV": -2.58, "lower_mark_eV": -4.8, "upper_mark_eV": -0.6}, "O 2p": {"electrons_per_atom": 4.9, "centre_eV": -1.18, "lower_mark_eV": -2.5, "upper_mark_eV": -0.3}, "F 2p": {"electrons_per_atom": 5.6, "centre_eV": -4.01, "lower_mark_eV": -4.9, "upper_mark_eV": -2.4}}, "shares_within_0.3_eV_of_the_valence_band_top_percent": {"O 2p": 91, "Ho 5d": 4, "F 2p": 2, "the rest": 3}, "shares_within_0.3_eV_of_the_conduction_band_bottom_percent": {"Ho 5d": 82, "O 2p": 13, "F 2p": 2, "the rest": 3}, "shares_of_the_highest_filled_state_percent": {"O 2p": 94, "Ho 5d": 2, "F 2p": 1, "the rest": 3}, "shares_of_the_lowest_empty_state_percent": {"Ho 5d": 83, "O 2p": 11, "F 2p": 2, "the rest": 3}}, "structure": {"cell": {"a": 3.765, "c": 18.729}, "sites": [["Ho", "6c", 0, 0, 0.2416], ["O", "6c", 0, 0, 0.1212], ["F", "6c", 0, 0, 0.3695]], "relaxed_in": "r²SCAN", "starting_structure": "a calculated one from the Materials Project"}, "ground_state": {"method": "r²SCAN", "program": "our DFT code", "energy_above_hull_meV_per_atom": 0, "magnetic_order_without_4f_moments": "none"}, "notes_on_the_results": {"notes": ["The remaining notes are on the crystal's structure and ground state.", "Only estimates put some other structures of this formula higher, so one may still be lower. They rest on stored DFT results in VASP's r²SCAN, shifted by a fit to the scale of our DFT code's r²SCAN. Only the shift depends on structures that a learned potential relaxed."]}, "run_times": {"this_property": ["Our DFT code, r²SCAN single point with density of states (6 atoms, 8×8×8 k-mesh, 17×17×17 k-mesh for the density of states): 8 s on 16 vCPUs (AMD EPYC)."]}}